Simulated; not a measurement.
{"series": "Capture at the levels of Ge_Si–Ge_Si in α-quartz SiO₂", "what_changes": "the charge", "about": "These values are gathered from the members' own records, and the series may have further members that aren't given here. A pair of members is compared in the methods that have both. The methods disagree on it if two put it in opposite orders, each by more than any stated margin, and it's otherwise too close to tell if one is within that margin. Signs are counted likewise. A percentage is null where the mean size is within the margin. Agreement between methods doesn't show that they're right.", "quantities": [{"quantity": "the level above the valence band, in eV", "methods_and_checks": ["DFT, in supercells of 120 to 224 sites, with the screened hybrid HSE06, r²SCAN with 1/ε∞ of exact exchange (DD-r²SCAN), the middle-range hybrid HISS and plain r²SCAN. Each has its own band edges and its own curves, along the line between the two charges' minima. A small v is a vacancy. HSE06's levels passed their lab check, missing 55 measured ones, mostly in Si, Ge and GaN, by 0.13 eV on average (10% of the gap), while HISS's and r²SCAN's failed it. HSE06's differences within a host missed by 0.14 eV, nearly their own mean size, its only three in oxides were about 0.4 eV too shallow, and no gate oxide or silicon nitride was checked."], "members": [{"member": "(0/-1)", "note": "-1 is never the stable charge. Its own record has further notes.", "HSE06": 7.04, "DD-r²SCAN": 8.99, "HISS": 8.02, "r²SCAN": 5.99}, {"member": "(-1/-2)", "note": "-1 is never the stable charge. Its own record has further notes. Its -2 is a form that was reached from a neighbouring charge, 1.17 eV (15% of the gap) under the search's, and other members may have such a form uncounted. The search for starts, in HSE06 or r²SCAN, met a state well under its own lowest Ge_Si–Ge_Si(-2), at this charge or another, in which the host had rearranged further or another defect had formed. That state wasn't taken as a start.", "HSE06": 5.82, "DD-r²SCAN": 7.78, "HISS": 6.6, "r²SCAN": 4.97}], "agreement": {"margin": 0.03, "all methods": {"on_each_member's_sign": {"disagree": 0}, "on_each_pair's_order": {"disagree": 0}}, "DD-r²SCAN against HSE06": {"on_each_member's_sign": {"disagree": 0}, "on_each_pair's_order": {"disagree": 0}, "mean_difference": 1.96, "mean_absolute_difference_as_percent_of_the_mean_size": 30.4, "mean_absolute_difference_in_changes_between_members_as_percent_of_their_mean_size": 0.8}, "HISS against HSE06": {"on_each_member's_sign": {"disagree": 0}, "on_each_pair's_order": {"disagree": 0}, "mean_difference": 0.88, "mean_absolute_difference_as_percent_of_the_mean_size": 13.7, "mean_absolute_difference_in_changes_between_members_as_percent_of_their_mean_size": 16.4}, "r²SCAN against HSE06": {"on_each_member's_sign": {"disagree": 0}, "on_each_pair's_order": {"disagree": 0}, "mean_difference": -0.95, "mean_absolute_difference_as_percent_of_the_mean_size": 14.8, "mean_absolute_difference_in_changes_between_members_as_percent_of_their_mean_size": 16.4}}}, {"quantity": "the mean of the two charges' relaxation energies, in eV", "methods_and_checks": ["DFT, in supercells of 120 to 224 sites, with the screened hybrid HSE06, r²SCAN with 1/ε∞ of exact exchange (DD-r²SCAN), the middle-range hybrid HISS and plain r²SCAN. Each has its own band edges and its own curves, along the line between the two charges' minima. A small v is a vacancy. These missed their lab check: 20 in HSE06, mostly in GaN, were too large by 0.17 eV on average (53% of their mean), as an offset and not a factor, though changes within a host were good to 28%."], "members": [{"member": "(0/-1)", "note": "-1 is never the stable charge. Its own record has further notes. HSE06's, DD-r²SCAN's, HISS's and r²SCAN's rest on an extended curve."}, {"member": "(-1/-2)", "note": "-1 is never the stable charge. Its own record has further notes. Its -2 is a form that was reached from a neighbouring charge, 1.17 eV (15% of the gap) under the search's, and other members may have such a form uncounted.", "HSE06": 2.74, "DD-r²SCAN": 3.1, "HISS": 3.04, "r²SCAN": 2.53}]}, {"quantity": "the classical barrier to capturing an electron, in eV, where the level is in the gap and the curves give one under 2.5", "methods_and_checks": ["DFT, in supercells of 120 to 224 sites, with the screened hybrid HSE06, r²SCAN with 1/ε∞ of exact exchange (DD-r²SCAN), the middle-range hybrid HISS and plain r²SCAN. Each has its own band edges and its own curves, along the line between the two charges' minima. A small v is a vacancy. These missed their lab check: half of 16 in HSE06 were 0.12 to 2.3 eV where the measured activation energy is under 0.09, so a high one doesn't show that the real capture is slow."], "members": [{"member": "(0/-1)", "note": "-1 is never the stable charge. Its own record has further notes. HSE06's is 0.3 to 0.4, by where the extension begins. DD-r²SCAN's, HISS's and r²SCAN's rest on an extended curve."}, {"member": "(-1/-2)", "note": "-1 is never the stable charge. Its own record has further notes. Its -2 is a form that was reached from a neighbouring charge, 1.17 eV (15% of the gap) under the search's, and other members may have such a form uncounted.", "HSE06": 0.09, "DD-r²SCAN": 0.0, "HISS": 0.06}]}]}